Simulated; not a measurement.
{"formula": "CaYCuS3", "space_group": "Cmcm", "property": "Seebeck coefficient against doping and temperature", "of": {"carriers": "holes"}, "method": {"name": "Boltzmann equation at a constant relaxation time, on HSE06's bands with spin–orbit coupling", "program": "The DFT code and BoltzTraP2 26.3.1", "known_error": "In our only tests with gaps over 1 eV in r²SCAN, on three oxides and TiCoSb, whose gaps reach 2.2 eV, it fell short of all 14 measured coefficients, typically by a third. Our tests had bands that were fitted to HSE06's levels at fewer k-points. Our checks add no k-points between the lines that a note describes, so a value can occasionally be off by several times what they show, above all where many bands cross near an edge, as in a supercell."}, "notes": ["Each mass is that of one parabolic band with as many holes and the same conductivity or Seebeck coefficient.", "The values without an axis are for grains of all orientations side by side.", "While one sign of carrier conducts, the coefficient depends on how the relaxation time changes with energy, and not on its length. The second set of values has scattering in proportion to the density of states, which in doped crystals missed measurements by more, nearly always falling short, and sometimes had the wrong sign.", "Doping only moves the Fermi level in the static crystal's bands, which is crude at 10²¹ per cm³. Phonon drag and polarons are left out, and whether the crystal can be so doped or so heated isn't calculated.", "The remaining notes are on the crystal's structure and ground state.", "r²SCAN puts Cu's and Ag's filled d levels too high, so such a compound's gap is typically 0.6 to 1.1 eV too narrow, and can close."], "caution": "Some of these results are doubtful; see the notes after them.", "values": {"net_doping_per_cm3": [1e+18, 1e+19, 1e+20, 1e+21], "seebeck_coefficient_microvolt_per_K": {"300 K": [513, 318, 152, 64], "600 K": [641, 444, 258, 115], "900 K": [713, 516, 322, 152]}, "seebeck_coefficient_with_scattering_by_density_of_states_microvolt_per_K": {"300 K": [447, 252, 84, 16], "600 K": [548, 351, 165, 46], "900 K": [616, 419, 227, 76]}, "seebeck_coefficient_by_axis_microvolt_per_K": {"a": {"300 K": [538, 343, 179, 72], "600 K": [673, 476, 286, 130], "900 K": [740, 542, 346, 167]}, "b": {"300 K": [531, 336, 168, 76], "600 K": [666, 469, 281, 126], "900 K": [733, 535, 340, 160]}, "c": {"300 K": [498, 302, 132, 49], "600 K": [609, 412, 226, 88], "900 K": [679, 481, 289, 126]}}, "conductivity_over_relaxation_time_1e18_per_ohm_m_s": {"300 K": [0.028, 0.28, 2.6, 21], "600 K": [0.024, 0.24, 2.3, 20], "900 K": [0.021, 0.21, 2.0, 18]}, "conductivity_over_relaxation_time_by_axis_1e18_per_ohm_m_s": {"a": {"300 K": [0.022, 0.22, 2.3, 26], "600 K": [0.024, 0.24, 2.5, 25], "900 K": [0.024, 0.24, 2.4, 24]}, "b": {"300 K": [0.012, 0.12, 1.2, 14], "600 K": [0.013, 0.13, 1.3, 13], "900 K": [0.012, 0.12, 1.2, 12]}, "c": {"300 K": [0.049, 0.48, 4.1, 23], "600 K": [0.035, 0.35, 3.2, 21], "900 K": [0.026, 0.26, 2.4, 18]}}, "fermi_level_below_the_valence_band_top_eV": {"300 K": [-0.09, -0.03, 0.05, 0.21], "600 K": [-0.24, -0.12, 0.01, 0.19], "900 K": [-0.43, -0.25, -0.07, 0.16]}, "conductivity_mass_in_electron_masses": {"300 K": [1.0, 1.0, 1.1, 1.3], "600 K": [1.2, 1.2, 1.2, 1.4], "900 K": [1.4, 1.4, 1.4, 1.6]}, "seebeck_mass_in_electron_masses": {"300 K": [1.2, 1.2, 1.3, 2.2], "600 K": [1.6, 1.6, 1.7, 2.1], "900 K": [1.8, 1.8, 1.9, 2.1]}, "highest_power_factor_over_relaxation_time_1e10_W_per_m_K2_s": {"300 K": 8.7, "600 K": 26, "900 K": 41}, "doping_at_that_power_factor_per_cm3": {"300 K": 1e+21, "600 K": 9e+20, "900 K": 1e+21}, "seebeck_coefficient_at_that_power_factor_microvolt_per_K": {"300 K": 64, "600 K": 121, "900 K": 152}, "with_a_coefficient_of_at_least_100_microvolt_per_K": {"highest_power_factor_over_relaxation_time_1e10_W_per_m_K2_s": {"300 K": 7.6}, "doping_at_that_power_factor_per_cm3": {"300 K": 3e+20}, "seebeck_coefficient_at_that_power_factor_microvolt_per_K": {"300 K": 100}}, "gap_of_these_bands_eV": 2.18}, "structure": {"cell": {"a": 3.844, "b": 12.569, "c": 10.254}, "sites": [["Ca", "4c", 0, 0.246, 0.25], ["Y", "4a", 0, 0, 0], ["Cu", "4c", 0, 0.5231, 0.25], ["S", "4c", 0, 0.9144, 0.25], ["S", "8f", 0, 0.3599, 0.5764]], "relaxed_in": "r²SCAN", "starting_structure": "a calculated one, made by putting other elements into a structure from the Materials Project or the Crystallography Open Database and relaxing it with the learned potential PET-OMat"}, "ground_state": {"method": "r²SCAN", "program": "dft", "energy_above_hull_meV_per_atom": 0, "magnetic_order": "none"}, "notes_on_the_results": {"notes": ["HSE06's levels were calculated at every k-point. A rough fit to them, from r²SCAN's bands, served only to choose the first of those k-points.", "The bands have a gap of 2.18 eV, against a gap of 1.53 eV in r²SCAN with spin–orbit coupling.", "Within 0.3 eV of their top, the valence bands have maxima at Γ (one valley), at Γ (one valley, 0.10 eV lower) and at Γ (one valley, 0.17 eV lower).", "The sums count the calculated bands' states within 1.2 eV of the band edges, with BoltzTraP2's limit on the Fermi function's argument (fd._FD_XMAX) set to 60. For the second set, our script finds the mean squared velocity at each energy in bins of 0.005 meV, on up to eight randomly shifted k-meshes.", "BoltzTraP2 interpolated the bands from 295 k-points that symmetry leaves distinct, and misses further points near the edges by about 1 meV. The crystal's lattice planes lie up to 10.3 Å apart, so each k-point near a band edge was put on a line of 12 across the zone, at right angles to those planes. As a check, the sums were repeated with lines of half as many, and with a Fourier series that is smoother from one line to the next, each time with other random shifts. That changes the given tables of Seebeck coefficients and conductivities by 3% or less, with a coefficient's size taken as at least 86 μV/K and at most 500.", "The highest power factor is sought among the dopings of 10¹⁷ to 10²¹ per cm³ that give the coefficient the carriers' own sign, and leave the Fermi level within 0.5 eV of the gap. At 300 and 900 K it is still rising at one of those limits. At 300 K its coefficient is under 100 μV/K in size, so the carriers' own conduction of heat would leave a poor thermoelectric."]}, "run_times": {"this_property": ["r²SCAN+SOC single point with band energies, 5 runs (12 atoms, 48 k-points): from 9 s (bands at 4 k-points) to 23 s (bands at 69 k-points) on 16 vCPUs (AMD EPYC), summing to 77 s.", "Gaussian-process model of a hybrid's correction to the bands, 4 runs: 1 to 2 s each on 4 vCPUs (AMD EPYC), summing to 6 s.", "HSE06+SOC single point with band energies, 3 runs (12 atoms, 20 k-points, light settings): from 67 s (bands at 12 k-points) to 93 s (bands at 18 k-points) on 16 vCPUs (AMD EPYC), summing to 4.0 min.", "HSE06+SOC single point with band energies, 5 runs (12 atoms, 20 k-points, light settings): from 2.1 min (bands at 13 k-points) to 13 min (bands at 127 k-points) on 16 vCPUs (Intel Xeon), summing to 42 min.", "BoltzTraP2, band interpolation and Boltzmann transport, 3 runs (12 atoms, 9 bands): from 11 s (200 irreducible k-points) to 13 s (295 irreducible k-points) on 4 vCPUs (AMD EPYC), summing to 37 s.", "BoltzTraP2, band interpolation and search for valleys (12 atoms, 9 bands, 109 irreducible k-points): 4 s on 4 vCPUs (AMD EPYC).", "Together these used 13 vCPU-hours."]}}